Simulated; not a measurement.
{"molecule": "IrCl(CO)3", "what": "The cross section and rate for the ionisation of tricarbonylchloroiridium by electrons, with its polarisability, in the gas", "formula": "C3ClIrO3", "ligands": {"CO": "carbonyl"}, "about": "Each species is calculated as one molecule in vacuum, in its lowest form found. Molecules are chosen to fill series, and some have never been made.", "series": ["The ions of MCl(CO)3, in the gas", "The ions of Ir(CO)3X, in the gas", "The ions of IrCl(CO)ₙ, in the gas"], "method": {"structure": "The lowest form found of the neutral, a singlet, from starts that the learned potential OrbMol-v2 proposed. It was relaxed in ωB97X-D3(BJ), in PySCF.", "cross_section": "The binary-encounter-Bethe (BEB) model of Kim and Rudd (Phys. Rev. A 50, 3954), a formula with no fitted constant, on the binding and kinetic energies of Hartree–Fock orbitals from PySCF 2.15.1. Those are in def2-TZVP. The level with the largest share (99%) of the orbital that ωB97X-D3(BJ)'s ion lacks is moved to ωB97M-V's vertical ionisation energy, as is any that lies above that, and the others keep Hartree–Fock's energies, which are often too deep. The rates depend strongly on those levels, so they're rougher than the peak. It's the total over all the ions that a collision gives, but leaves out excitation followed by autoionisation. Orbitals of like energies are listed together. Atoms beyond Ne have that basis uncontracted, and SBKJC core potentials, after Huo and Kim (Chem. Phys. Lett. 319, 576). Ionisation from those cores is left out.", "on_G₀W₀'s_levels": "The same sum, on ωB97X-D3(BJ)'s orbitals in that basis, with their binding energies from PySCF's G₀W₀ (density-fitted, by analytic continuation), and with no level moved. Each estimates a band of the photoelectron spectrum, without spin–orbit coupling, though beyond about 20 eV a real band often breaks up into satellites. Levels that DFT puts deeper than 40 eV only keep DFT's energies, and are marked so. A level's make-up is Löwdin's, in the free atoms' orbitals.", "dipole_and_polarisability": "ωB97M-V without its VV10 term, in PySCF, with all electrons in x2c-TZVPPall and diffuse functions. The polarisability is the electronic part alone, from the dipole in small static fields."}, "checks_against_measurements": ["On 1 measured peak cross section of a transition metal's compound, BEB on Hartree–Fock's levels is off by 0.30 Å² (2.0%), but that is too few to judge. BEB on G₀W₀'s levels is off by 9.7%.", "The rates, and the cross sections away from the peak, aren't checked.", "On 23 measured first photoelectron bands of transition metals' compounds (mostly closed shells), G₀W₀ is off by a mean of 0.25 eV (2.6%) and at most 0.7 eV, which passes the limit of 5% that was set beforehand. Their deeper levels aren't checked.", "On 16 measured polarisabilities (of hydrides, halides, three metallocenes and OsO4), ωB97M-V is off by a mean of 0.31 Å³ (3.6%), which passes the limit of 6% that was set beforehand, as do its trends. It had no case like this one, so this counts as unchecked."], "vertical_ionisation_energy_eV": {"ωB97M-V": 9.06, "PBE0-D3(BJ)": 9.16, "r²SCAN-D4": 9.18, "B2GP-PLYP-D3(BJ)": 9.35, "CCSD(T)": 9.24}, "Hartree–Fock_orbitals_[binding_eV,kinetic_eV,electrons]": [[10.4, 40.7, 2], [10.6, 48.8, 2, "moved to the ionisation energy"], [10.9, 34.0, 2], [11.9, 55.3, 2], [12.8, 28.3, 2], [12.8, 37.3, 2], [13.5, 47.5, 2], [17.7, 52.7, 2], [18.4, 52.4, 6], [18.7, 53.0, 4], [19.3, 51.4, 4], [20.8, 56.2, 2], [22.9, 69.3, 4], [23.8, 58.3, 2], [28.1, 15.2, 2], [42.2, 78.1, 6], [67.5, 59.8, 6], [114.9, 45.7, 2], [310.9, 436.1, 6], [563.2, 794.4, 6]], "BEB_cross_section_Å²": {"10 eV": 0.118, "12 eV": 0.677, "15 eV": 2.23, "20 eV": 4.9, "30 eV": 9.79, "50 eV": 14.3, "70 eV": 15.7, "100 eV": 15.7, "200 eV": 13.1, "500 eV": 8.05, "1000 eV": 4.97}, "its_peak": {"eV": 86, "Å²": 15.9}, "BEB_rate_coefficient_for_Maxwellian_electrons_m³_per_s": {"kT = 2 eV": {"value": 3.8e-16, "with_the_methods'_highest_and_lowest_ionisation_energies": [3.5e-16, 3.8e-16]}, "kT = 3 eV": {"value": 2.9e-15, "with_the_methods'_highest_and_lowest_ionisation_energies": [2.8e-15, 2.9e-15]}, "kT = 5 eV": {"value": 1.9e-14, "with_the_methods'_highest_and_lowest_ionisation_energies": [1.8e-14, 1.9e-14]}, "kT = 10 eV": {"value": 1e-13, "with_the_methods'_highest_and_lowest_ionisation_energies": [9.9e-14, 1e-13]}}, "on_G₀W₀'s_levels": {"G₀W₀_levels_[binding_eV,kinetic_eV,electrons,make-up]": [[9.1, 48.6, 2, "78% Ir 5d"], [9.4, 42.6, 2, "47% Cl 3p, 37% Ir 5d"], [10.0, 34.4, 2, "76% Cl 3p"], [10.4, 55.7, 2, "82% Ir 5d"], [11.5, 36.6, 2, "49% Cl 3p, 44% Ir 5d"], [12.0, 29.7, 2, "77% Cl 3p"], [12.1, 49.0, 2, "53% Ir 5d, 22% O 2p"], [15.7, 53.1, 2, "33% C 2s, 29% O 2p"], [16.5, 52.7, 4, "60% O 2p, 32% C 2p"], [17.2, 55.2, 8, "59% O 2p, 26% C 2p"], [17.4, 49.2, 2, "53% O 2p, 35% C 2p"], [18.3, 62.3, 2, "51% O 2p"], [19.7, 63.6, 2, "34% O 2p, 28% C 2s"], [20.1, 71.6, 2, "55% O 2p, 21% O 2s"], [20.6, 53.8, 2, "31% C 2s, 20% O 2p"], [23.7, 15.5, 2, "89% Cl 3s"], [35.3, 78.7, 2, "57% O 2s"], [36.3, 79.7, 4, "57% O 2s"], [59.7, 60.8, 2, "100% Ir 5p", "DFT's"], [61.0, 60.2, 4, "98% Ir 5p", "DFT's"], [103.7, 46.7, 2, "95% Ir 5s", "DFT's"], [284.2, 435.3, 6, "99% C 1s", "DFT's"], [526.3, 793.7, 6, "100% O 1s", "DFT's"]], "BEB_cross_section_Å²": {"10 eV": 0.185, "12 eV": 1.14, "15 eV": 3.18, "20 eV": 6.62, "30 eV": 12.3, "50 eV": 17.2, "70 eV": 18.5, "100 eV": 18.3, "200 eV": 15.1, "500 eV": 9.13, "1000 eV": 5.61}, "its_peak": {"eV": 80, "Å²": 18.6}, "BEB_rate_coefficient_for_Maxwellian_electrons_m³_per_s": {"kT = 2 eV": 5.8e-16, "kT = 3 eV": 4.3e-15, "kT = 5 eV": 2.6e-14, "kT = 10 eV": 1.3e-13}, "agreement": "Its first level, at 9.08 eV, is 2% below ωB97M-V's vertical ionisation energy without its spin–orbit shift. Its peak is 17% above that on Hartree–Fock's levels, and its rate at kT = 3 eV is 44% above theirs."}, "in_ωB97M-V": {"dipole_moment_D": 2.68, "mean_polarisability_Å³": 14.4}, "atoms_in_ωB97X-D3(BJ)_Å": "Ir 0.000 0.000 0.000; Cl -1.338 -0.307 -1.874; C 1.073 0.250 1.503; O 1.730 0.403 2.422; C 1.463 -0.808 -1.001; O 2.295 -1.279 -1.596; C -1.550 0.781 0.884; O -2.460 1.228 1.377", "run_times": ["ωB97X-D3(BJ) relaxations of a neutral species, with its vibrations, and its single points in four functionals and with spin–orbit coupling, and its ions at that structure, its Hartree–Fock orbitals and its dipole in small fields, in PySCF (8 atoms): 2,283 s on 8 vCPUs (AMD EPYC).", "ωB97X-D3(BJ) single points of a neutral and its cation, with the neutral's Hartree–Fock orbitals and G0W0 levels, in PySCF (8 atoms): 112 s on 8 vCPUs (Intel Xeon)."]}